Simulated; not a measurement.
{"formula": "Na2Np2O7", "space_group": "P2_1/c", "property": "band gap", "method": {"name": "HSE06, without phonons or spin–orbit coupling", "program": "dft", "known_error": "We have no test on such magnets, and in our tests on four magnetic dioxides of actinides HSE06 missed the measured gap by 0.3 eV on average."}, "notes": ["Spin–orbit coupling, which is left out, splits a partly filled f shell, and may change this gap markedly.", "Coordinates of k are in the reciprocal axes of the conventional cell.", "The remaining notes are on the crystal's structure and ground state.", "A partly filled 5f shell has several states in r²SCAN, and a calculation can end in one that is up to 0.1 eV per atom above the lowest, with another gap and another ranking of the magnetic orders.", "The ground state's moments on neptunium are the spins alone, without the orbital moments that spin–orbit coupling brings. The real moments on neptunium, and their order, may be quite different, or they may vanish.", "r²SCAN puts the filled 5f levels of neptunium too high and the empty ones too low, so the real gap may be much wider than r²SCAN's, as it was by 1.5 to 2 eV in our tests of three dioxides.", "r²SCAN can choose the wrong magnetic order, or give one to a crystal that really has none."], "structure": {"cell": {"a": 6.31, "b": 7.831, "c": 6.897, "beta": 111.71}, "sites": [["Na", "4e", 0.4969, 0.1211, 0.7621], ["Np", "4e", 0.0032, 0.1224, 0.2757], ["O", "2a", 0, 0, 0], ["O", "4e", 0.0249, 0.1385, 0.6145], ["O", "4e", 0.3111, 0.6354, 0.3285], ["O", "4e", 0.315, 0.1147, 0.3802]], "relaxed_in": "r²SCAN", "starting_structure": "a guess, made by putting other elements into another crystal's structure, and relaxing or resizing it with learned potentials"}, "values": {"band_gap_eV": 3.22, "gap_type": "direct", "valence_top_at": "Γ", "conduction_bottom_at": "Γ", "least_direct_gap_eV": 3.22, "band_gap_with_spin_orbit_eV": null, "sizes_of_the_largest_moments_within_atomic_spheres_μB": {"Np": 0.86}}, "ground_state": {"method": "r²SCAN", "program": "dft", "energy_above_hull_meV_per_atom": 0, "band_gap_eV": 1.11, "band_gap_with_spin_orbit_eV": 0.71, "magnetic_order": "antiferromagnetic"}, "notes_on_the_results": {"notes": ["The conduction bands are as low at the zone-boundary point k = (0.5, 0, 0), to within 0.01 eV.", "HSE06 with spin–orbit coupling isn't set up here for magnets. The change that the coupling makes in r²SCAN would leave a gap of 2.82 eV, but what it does to this partly filled shell there needn't hold in HSE06."]}, "run_times": {"this_property": ["HSE06 single point with band energies, 2 runs (22 atoms, 24 k-points, bands at 4 k-points, spin-polarised): 6.8 to 10 min each on 16 vCPUs (Intel Xeon).", "PBEsol+U single point, 2 runs (22 atoms, 8 k-points, spin-polarised): 47 to 55 s each on 4 vCPUs (Intel Xeon).", "PBEsol+U search for the lowest filling of the orbitals (22 atoms, 8 k-points, spin-polarised, light settings): 2.9 min on 4 vCPUs (Intel Xeon).", "Together these used 4.9 vCPU-hours."]}}